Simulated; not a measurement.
{"formula": "BaRhPdSb2", "space_group": "P4/nmm", "property": "electric field gradients and quadrupole couplings", "method": {"name": "r²SCAN", "program": "our DFT code", "known_error": "In our tests on 74 crystals, 83 quadrupole couplings of various elements lay typically 10% from the measured ones, and within 25% four times in five, though small ones can be far off."}, "notes": ["The gradients are for atoms at rest. Vzz is the tensor's principal value of largest size. A coupling is the size of eQVzz/h, for the isotope's tabulated quadrupole moment Q (Stone, IAEA, INDC(NDS)-0833, 2021). A site's number counts its element's sites in the structure's order.", "Spin–orbit coupling is left out, which can move the gradients at and beside Sb. In our tests it moved some heavy elements' by next to nothing, and Bi's in Bi₂Se₃ by over half.", "The gradient at Pd is what is left of large parts that cancel. In our repeats of gradients over 0.3 × 10²¹ V/m² that passed our other checks, our DFT code's and VASP's sizes differed by over a quarter at 3 of 36 sites of Pd and 12 of 55 of Pt."], "caution": "Some of these results are doubtful; see the notes after them.", "structure": {"origin_choice": 2, "cell": {"a": 4.697, "c": 10.887}, "sites": [["Ba", "2c", 0.25, 0.25, 0.2471], ["Rh", "2a", 0.75, 0.25, 0], ["Pd", "2c", 0.25, 0.25, 0.6294], ["Sb", "2b", 0.75, 0.25, 0.5], ["Sb", "2c", 0.25, 0.25, 0.8844]], "relaxed_in": "r²SCAN", "starting_structure": "a calculated one from the Open Quantum Materials Database"}, "values": {"sites": {"Ba": {"Vzz_1e21_V_per_m2": 0.38, "asymmetry": 0.0, "isotope": "137Ba", "quadrupole_coupling_size_MHz": 2.17, "highest_NQR_line_MHz": 1.08}, "Rh": {"Vzz_1e21_V_per_m2": 0.55, "asymmetry": 0.0}, "Pd": {"Vzz_1e21_V_per_m2": -1.45, "asymmetry": 0.0, "isotope": "105Pd", "quadrupole_coupling_size_MHz": 23.2, "highest_NQR_line_MHz": 6.95}, "Sb1": {"Vzz_1e21_V_per_m2": -25.8, "asymmetry": 0.0, "Vzz_axis": "along c", "isotope": "121Sb", "quadrupole_coupling_size_MHz": 338, "highest_NQR_line_MHz": 101}, "Sb2": {"Vzz_1e21_V_per_m2": -0.2, "asymmetry": 0.0, "Vzz_axis": "along c (towards a neighbouring Pd)", "isotope": "121Sb", "quadrupole_coupling_size_MHz": 2.61, "highest_NQR_line_MHz": 0.783}}}, "ground_state": {"method": "r²SCAN", "program": "our DFT code", "energy_above_hull_meV_per_atom": 32, "magnetic_order": "none"}, "notes_on_the_results": {"notes": ["At Sb2, a coarser mesh of k-points changes the gradient by 7%.", "By Löwdin's projections, Sb1's p orbital along the axis of Vzz holds 1.29 electrons, and the two across it 1.04 each on average; Sb2's p orbital along the axis of Vzz holds 1.16 electrons, and the two across it 1.12 each on average. These counts move charge from anions to cations, so they compare only between sites with like neighbours, and to about 0.03 electron. In our tests such counts followed large changes of a gradient, but not always those of about 10%.", "At Ba, Rh and Pd, a coarser mesh of k-points may change the gradient by up to a quarter, or by 0.04 × 10²¹ V/m² where it is small.", "The remaining notes are on the crystal's structure and ground state.", "Another structure of this formula, one from OQMD in space group P4/nmm too but with its atoms arranged differently, lies 31 meV per atom below the crystal."]}, "run_times": {"this_property": ["Our DFT code, r²SCAN single point with electric field gradients (10 atoms, 1,620 k-points): 18 s on 16 vCPUs (AMD EPYC).", "Our DFT code, r²SCAN single point with electric field gradients (10 atoms, 768 k-points): 32 s on 4 vCPUs (AMD EPYC).", "Our DFT code, r²SCAN single point (10 atoms, 384 k-points): 27 s on 4 vCPUs (AMD EPYC).", "Together these used 8.7 vCPU-minutes."]}}